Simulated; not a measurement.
{"film": "amorphous In–Ga–Zn oxide (In:Ga:Zn = 1:4:1)", "defect": "one added H", "method": "Plane-wave PAW DFT in VASP 6.6.1, with the potentials In_d, Ga_d_GW, Zn, O and H, at 450 eV, in a periodic amorphous cell of about 72 metal atoms, made self-consistent at the one k-point (¼, ¼, ¼). Each run begins with a rough one in PBEsol, which in a charged cell gives a BRMIX warning, as it starts from neutral atoms. Every run is a single point at a structure that r²SCAN relaxed in our DFT code, in a cell that a learned potential had quenched. A defect's structure is a minimum from a search about one site. It needn't be the lowest there, nor its charge the stable one. The cell has one defect for about 100 O, and a uniform background cancels any charge. Its O are matched to the perfect film's by the least movement, which also names any vacant site, and a distance from the defect is from the nearest of that site and its H. r²SCAN and LAK are meta-GGAs, and HSE06 is a screened hybrid. A shift is a core electron's binding energy, as XPS sees it, less its element's mean in the perfect cell. An initial-state shift has no hole, and is that of the depth of r²SCAN's 1s level, for the metals too. A shift with the hole comes from the cost in total energy of taking an electron from one atom's O 1s, In 3d, Ga 2p or Zn 2p shell and out of the cell, while the valence electrons relax, without spin, and the atoms and the other core electrons are held. That cost less the 1s level's depth is set against its mean over eight O, or two atoms of that metal, drawn at random from the perfect cell, and the difference is added to the initial-state shift. A defect's cell is aligned with the perfect one on the levels of the half of the atoms that lie furthest from the defect. The atoms described are any hydroxyl's O, the nearest metal to any H on metal and, where electrons are trapped, the nearby metal or pair of metals whose spheres gain most s electrons in r²SCAN. Beside an H, those must also match the metals that hold the electrons in our DFT code. If that leaves no O or no metal, the most changed one is added, which is that within 4 Å whose 1s level the defect moves most, up or down. In, Ga and Zn count as bonded to O within 2.65, 2.35 and 2.5 Å, and to H within 2.45, 2.2 and 2.25, and H to O within 1.3.", "film's_making": "The film is modelled by 8 cubic, periodic and stoichiometric cells of 174 atoms, with no surface and no hydrogen of their own. A learned potential cooled each from a melt, at 10 K/ps from 1,900 to 700 K, at no pressure. r²SCAN relaxed the cells to zero pressure, though a cube keeps a shear stress of about 1 GPa, and aged them: it put a vacancy (neutral, and +2) or a proton at each O, or a hydride beside each metal atom, relaxed, undid that and relaxed again, and kept any form that was over 0.04 eV lower with no O–O or metal–metal bond. A wider search can still find lower ones. A sputtered or ALD film isn't made so, and its structure may differ.", "known_errors": "An initial-state shift can have the wrong sign beside a defect: in our first 450 or so defects, r²SCAN's hole added 0.4 to 1.0 eV at a hydroxyl, and took 0.3 to 1.0 eV from a metal with trapped electrons, 0.2 ± 0.1 from a hydride's metal and 0.1 ± 0.2 from an O beside a vacancy. Beside a charged defect that was alone, with no free carriers, the shifts would be roughly 0.2 eV higher for each positive charge and lower for each negative one, which can be 100% of them, and that isn't added. The few drawn atoms leave the zero of the shifts with a hole unsure by about 0.04 eV, or 8% of a shift of 0.5 eV. In five defects' cells, a cutoff of 600 eV or four k-points moved r²SCAN's shifts by at most 0.01 eV, or 2% of their mean size. Between gases, such shifts were within about 5% of those of PySCF with all electrons, though each metal had only two or three gases. No larger cell was tried, and no second code has repeated a film.", "lab_check": "Against hydroxyls' measured O 1s shifts in eight crystalline hydroxides and oxyhydroxides, r²SCAN's were 14% (0.16 eV) off on average, mostly too small, which passes our bar of 25%. LAK's and HSE06's were 12% off. In amorphous InGaZnO₄, ZnGa₂O₄ and ZnAl₂O₄, seven separations of O 1s from a metal's line, less the same in that metal's own oxide, were 92% (0.23 eV) off in r²SCAN, which misses that bar, though the sources themselves scatter by 0.1 to 0.3 eV. The shifts of metal–metal bonds in GaSe and InSe had the right sign and were 33% too small, but are too few for a test. No shift at a vacancy or a hydride was checked.", "series": "XPS shifts: added H atoms in amorphous In–Ga–Zn oxide (In:Ga:Zn = 1:4:1)", "cell": {"name": "cell 5, site 144", "atoms_with_no_defect": "In12 Ga48 Zn12 O102", "side_Å": 12.86, "film's_density_g/cm³": 5.53}, "charge": "−1", "hydrogen_is": "a hydroxyl", "atoms_within_4_Å_of_the_defect_or_described_below,_by_their_numbers_in_this_cell,_xyz_in_Å": "H 174: 0.00 0.00 0.00; O 163: 0.00 -0.45 -0.87; O 143: -0.39 0.29 1.74; Zn 69: 1.10 -2.07 -0.45; O 101: 1.32 1.89 -0.85; Ga 28: 0.70 0.75 -2.31; Zn 71: -1.73 -1.68 -0.84; Ga 21: -2.11 0.80 1.23; O 117: -0.76 -2.65 0.63; O 144: -2.79 -0.42 0.10; O 169: -1.70 2.49 0.45; In 7: -0.51 -1.71 2.53; Ga 56: 1.00 0.98 2.78; In 4: 0.21 3.35 0.20; O 135: 2.61 0.32 2.11; In 11: 2.99 1.59 0.42; O 103: 0.48 -0.86 -3.29; O 115: -0.73 1.85 -2.93; O 83: 1.15 2.75 1.96; Ga 42: 3.03 -2.39 0.82; O 141: 1.06 -0.93 3.73", "about_this_form": ["Its H is bonded as at charge +1, and metals nearby trap the two further electrons. Except in Ga-rich films with no In, such forms nearly always lie over their site's form at +1 in HSE06, even with the Fermi level at the conduction edge.", "The film doesn't go back once this defect is undone, so its changes include a lasting rearrangement."], "atoms": [{"line": "O 1s of atom 163", "is": "a hydroxyl's O", "neighbours_(and_how_many_O_each_metal_has)": "Ga at 2.00 Å (5 O), Zn at 2.00 Å (4 O), Zn at 2.12 Å (4 O); H at 0.981 Å", "from_the_defect_Å": 0.98, "in_the_perfect_film": "Ga at 1.79 Å (4 O), Zn at 1.88 Å (4 O), In at 2.26 Å (6 O)", "moved_from_there_Å": 2.56, "initial-state_shift_in_r²SCAN_eV": 0.61, "of_which_the_change_from_the_perfect_film_eV": 1.06, "shift_with_the_hole_eV": {"r²SCAN": 1.1, "LAK": 1.19, "HSE06": 1.09}}, {"line": "Ga 2p of atom 42", "is": "a metal with a share of the trapped electrons", "neighbours": "O at 1.88, 1.89 and 1.97 Å; nearest metal Zn at 2.33 Å", "from_the_defect_Å": 3.94, "in_the_perfect_film": "O at 1.79, 1.83, 1.84 and 1.91 Å; nearest metal Zn at 3.00 Å", "moved_from_there_Å": 0.13, "s_electrons_gained_in_r²SCAN": 0.15, "initial-state_shift_in_r²SCAN_eV": -0.33, "of_which_the_change_from_the_perfect_film_eV": -0.32, "shift_with_the_hole_eV": {"r²SCAN": -0.75, "LAK": -0.77, "HSE06": -0.83}}, {"line": "Zn 2p of atom 69", "is": "a metal with a share of the trapped electrons", "neighbours": "O at 2.00, 2.00, 2.23 and 2.39 Å; nearest metal Ga at 2.33 Å", "from_the_defect_Å": 2.39, "in_the_perfect_film": "O at 1.88, 1.92, 1.98 and 2.16 Å; nearest metal Ga at 3.00 Å", "moved_from_there_Å": 0.63, "s_electrons_gained_in_r²SCAN": 0.07, "initial-state_shift_in_r²SCAN_eV": 0.53, "of_which_the_change_from_the_perfect_film_eV": 0.37, "shift_with_the_hole_eV": {"r²SCAN": -0.11, "LAK": -0.14, "HSE06": -0.15}}], "other_atoms_within_4_Å": {"columns": "the atom (and its neighbours), its distance from the defect in Å, its initial-state shift in r²SCAN, and the change in that from the perfect film, in eV", "rows": ["O 143 (InGa2) 1.81 0.17 0.47", "O 101 (In2Ga) 2.46 -0.38 -0.33", "Ga 28 (5 O, was 4 O) 2.53 -0.03 -0.19", "Zn 71 (4 O) 2.55 0.24 -0.09", "Ga 21 (4 O) 2.57 -0.24 0.22", "O 117 (In2Zn2, was In2Zn) 2.82 0.06 0.42", "O 144 (GaZn2) 2.83 -0.50 -0.06", "O 169 (InGa2) 3.05 0.20 0.10", "In 7 (5 O, was 6 O) 3.09 -0.09 0.46", "Ga 56 (5 O) 3.12 -0.31 0.15", "In 4 (5 O) 3.36 -0.41 -0.05", "O 135 (InGa2) 3.37 -0.28 0.07", "In 11 (5 O) 3.41 -0.06 -0.10", "O 103 (InGa2, was InGaZn) 3.44 -0.42 -0.60", "O 115 (Ga3) 3.54 0.39 -0.11", "O 83 (InGa2) 3.57 -0.30 0.01", "O 141 (InGa3) 3.99 -0.16 0.07"]}, "initial-state_shifts_in_r²SCAN_of_the_cell's_101_O_other_than_a_hydroxyl's": {"mean_change_from_the_perfect_film_of_the_10_within_4_Å_eV": 0.0, "greatest_eV": {"here": 1.27, "at_the_same_sites_in_the_perfect_film": 1.21}, "number_over_+0.8_eV": {"here": 2, "at_the_same_sites_in_the_perfect_film": 3}}, "rough_addition_to_the_shifts_beside_the_defect_if_it_were_alone,_with_no_background_or_free_carriers,_as_a_point_charge_in_the_film's_calculated_static_permittivity_eV": -0.22, "mean_seconds_for_one_hole_on_16_vCPUs,_with_the_last_two_starting_from_r²SCAN's_orbitals": {"the start in PBEsol": 264, "r²SCAN": 426, "LAK": 445, "HSE06": 3032}, "run_times": ["r²SCAN ground state, with core levels and field gradients, in VASP, 2 runs (174 to 175 atoms): 490 to 743 s each on 16 vCPUs (Intel Xeon).", "single points with a core hole in r²SCAN, then LAK, then HSE06, in VASP, 3 runs (175 atoms): 3,436 to 4,673 s each on 16 vCPUs (AMD EPYC, Intel Xeon).", "LAK ground state, with core levels and field gradients, in VASP (175 atoms): 763 s on 16 vCPUs (Intel Xeon).", "HSE06 ground state, with core levels and field gradients, in VASP (175 atoms): 3,681 s on 16 vCPUs (Intel Xeon)."]}